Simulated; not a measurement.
{"formula": "Zr3Sn", "space_group": "Pm-3m", "property": "relaxed structure and formation energy", "method": {"name": "r²SCAN", "program": "dft", "known_error": "On alloys and other crystals with few anions or none in our tests, it missed measured formation enthalpies by 0.05 eV per atom and volumes by 1.5% on average. Its competing phases and elements may have used any of our builds. Put on one zero, their energies agreed within 0.13 meV per atom in nine of ten, but about one magnetic run in fifty ended in another state."}, "notes": ["A learned potential took the relaxation's first steps, and DFT finished it. No distortion of lower symmetry was looked for, except any that an order of spins or orbitals brings, so the crystal may be unstable against one.", "The values with spin–orbit coupling rest on a further run, with no atom moved. All the others leave it out.", "The hull is built from a list of measured and predicted phases of these elements, in the same method. Most of those were relaxed by a learned potential and then loosely by DFT, which in a few left the potential's cell as it was.", "In our tests the cohesive energies of 22 transition metals missed by 0.4 eV per atom on average, and a compound carries its elements' errors in proportion.", "The states at the Fermi level are averaged over about 0.1 eV.", "The formation energy is relative to ω-Zr (lower in r²SCAN than its usual form) and grey Sn.", "r²SCAN puts grey tin, the reference for Sn, about 0.1 eV per atom too far below white tin, the metal (against the real difference in Mehl et al., arXiv:2010.07168). So a metal's formation energy can be about 0.1 eV too high for each Sn atom, as our fit to measured intermetallics also finds, with a wide scatter. That changes its energy above the hull only where elemental Sn is a competing phase."], "values": {"formation_energy_eV_per_atom": -0.392, "energy_above_hull_meV_per_atom": 30, "cohesive_energy_eV_per_atom": 5.48, "band_gap_eV": 0.0, "states_at_fermi_level_per_eV_per_atom": 0.98, "unenhanced_sommerfeld_coefficient_mJ_per_K2_per_mol_of_atoms": 2.31, "density_g_per_cm3": 7.31, "volume_Å3_per_atom": 22.3, "magnetic_order": "none", "formation_energy_with_spin_orbit_eV_per_atom": -0.393, "band_gap_with_spin_orbit_eV": 0.0, "states_at_fermi_level_with_spin_orbit_per_eV_per_atom": 0.99, "dimensions_of_bonding": 3, "is_polar": false, "nearest_neighbours_Å": {"Zr–Sn": 3.16, "Zr–Zr": 3.16}, "neighbours": {"Zr": "8 Zr at 3.16 Å and 4 Sn at 3.16 Å [cuboctahedron]", "Sn": "12 Zr at 3.16 Å [cuboctahedron]"}, "lowest_mixture_of_other_formulas": [{"formula": "Zr5Sn3", "space_group": "P6_3/mcm", "share_of_atoms": 0.667, "formation_energy_eV_per_atom": -0.633, "structure_is_from": "the Materials Project"}, {"formula": "Zr", "share_of_atoms": 0.333}], "energy_above_that_mixture_meV_per_atom": 30}, "measured": ["Measured on Zr3Sn (A15, Pm-3n): band gap 0 eV (a metal, no gap).", "Measured on Zr3Sn (Pm-3n): volume 22.31 Å³/atom (diffraction)."], "structure": {"cell": {"a": 4.468}, "sites": [["Zr", "3c", 0, 0.5, 0.5], ["Sn", "1a", 0, 0, 0]], "relaxed_in": "r²SCAN", "before_relaxation": {"source": "a calculated one from the Alexandria database", "space_group": "Pm-3m", "cell": {"a": 4.471}, "sites": [["Zr", "3c", 0, 0.5, 0.5], ["Sn", "1a", 0, 0, 0]]}}, "notes_on_the_results": {"notes": ["Another structure of this formula, one from the Materials Project in space group Pm-3n, lies 6 meV per atom below the crystal. That structure has a formation energy of −0.398 eV per atom and 22.4 Å³ per atom, and is listed with 8 atoms in its primitive cell. On its own mesh of k-points, that structure's gap is zero in r²SCAN. The Materials Project or the COD lists a sample in that space group.", "The relaxed crystal is itself among the listed phases, one built by analogy with a form of Hf₃Sn.", "No lower state came from starting with parallel or opposed spins. The first, coarse run had moments, which died in the relaxation."]}, "run_times": {"relaxation_and_ground_state": ["The learned potential PET-MAD, first guess at the structure, which DFT may not use (4 atoms): 12 s on 4 vCPUs (AMD EPYC).", "r²SCAN single point, 14 runs: from 4 s (4 atoms, 500 k-points, spin-polarised, light settings) to 30 s (8 atoms, 216 k-points, spin-polarised, light settings) on 4 vCPUs, summing to 2.4 min.", "r²SCAN relaxation, 3 runs (4 atoms, 4 steps): from 8 s (500 k-points, spin-polarised) to 15 s (2,916 k-points) on 4 vCPUs, summing to 36 s.", "r²SCAN single point with band energies (4 atoms, 500 k-points, bands at 118 k-points): 6 s on 4 vCPUs (AMD EPYC).", "r²SCAN single point with density of states (4 atoms, 1,458 k-points): 8 s on 4 vCPUs (AMD EPYC).", "r²SCAN+SOC single point with density of states (4 atoms, 1,458 k-points): 10 s on 16 vCPUs (Intel Xeon).", "Together these used 17 vCPU-minutes."]}}